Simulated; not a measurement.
{"formula": "KAg2CrCl6", "space_group": "R3", "property": "relaxed structure and formation energy", "method": {"name": "r²SCAN+U+rVV10 (U = 1 eV on Cr)", "program": "dft", "known_error": "On oxides and halides with a U in our tests, it missed measured formation enthalpies by 0.03 eV per atom and volumes by 2% on average. Its competing phases and elements may have used any of our builds. Put on one zero, their energies agreed within 0.13 meV per atom in nine of ten, but about one magnetic run in fifty ended in another state."}, "notes": ["DFT took every step of the relaxation. No distortion of lower symmetry was looked for, except any that an order of spins or orbitals brings, so the crystal may be unstable against one.", "The hull is built from a list of measured and predicted phases of these elements, in the same method. Most of those were relaxed by a learned potential and then loosely by DFT, which in a few left the potential's cell as it was.", "The energies of the metals with a U, and of O₂, F₂ and Cl₂, each have a shift that is fitted to measured formation enthalpies.", "A label such as Ag1 counts that element's sites, in the structure's order.", "The formation energy is relative to bcc K, fcc Ag, Cr's fitted energy and Cl₂'s fitted energy.", "Our list of phases has no other structure of this formula, so none was compared.", "In our tests on five chlorides and bromides, the gap in r²SCAN with a U was up to 1.5 eV too narrow.", "r²SCAN+U+rVV10 can choose the wrong magnetic order, or give one to a crystal that really has none."], "caution": "Some of these results are doubtful; see the notes after them.", "values": {"formation_energy_eV_per_atom": -1.23, "energy_above_hull_meV_per_atom": 51, "band_gap_eV": 1.76, "gap_is_direct": true, "least_direct_gap_eV": 1.76, "density_g_per_cm3": 3.57, "volume_Å3_per_atom": 24.19, "magnetic_order": "ferromagnetic", "kind_of_order_is_decided_in_this_method": false, "net_moment_μB_per_formula_unit": 3.0, "dimensions_of_bonding": 3, "is_polar": true, "nearest_neighbours_Å": {"Cr–Cl": 2.35, "Ag–Cl": 2.65, "K–Cl": 2.97}, "neighbours": {"K": "6 Cl (3 at 2.97 and 3 at 3.13 Å) [KCl₆ octahedron, angles 85 to 101°]", "Ag1": "6 Cl (3 at 2.65 and 3 at 2.85 Å) [AgCl₆ octahedron, angles 73 to 99°]", "Ag2": "6 Cl (3 at 2.65 and 3 at 2.90 Å) [AgCl₆ octahedron, angles 68 to 104°]", "Cr": "6 Cl (3 at 2.35 and 3 at 2.38 Å) [CrCl₆ octahedron, angles 87 to 94°]", "Cl1": "1 Cr at 2.38 Å, 2 Ag at 2.65 and 2.85 Å and 1 K at 3.13 Å", "Cl2": "1 Cr at 2.35 Å, 2 Ag at 2.65 and 2.90 Å and 1 K at 2.97 Å"}, "shortest_distances_of_other_pairs_Å": {"K–Ag": 3.45, "Ag–Cr": 3.63}, "lowest_mixture_of_other_formulas": [{"formula": "K3Cr2Cl9", "space_group": "P6_3/mmc", "share_of_atoms": 0.467, "formation_energy_eV_per_atom": -1.809, "structure_is_by_analogy": true}, {"formula": "AgCl", "space_group": "Fm-3m", "share_of_atoms": 0.4, "formation_energy_eV_per_atom": -0.617, "structure_is_from": "the Materials Project"}, {"formula": "CrCl3", "space_group": "R-3", "share_of_atoms": 0.133, "formation_energy_eV_per_atom": -1.428, "structure_is_from": "the Materials Project"}], "energy_above_that_mixture_meV_per_atom": 51, "lower_form_from_a_second_start": {"space_group": "R-3", "cell": {"a": 6.619, "c": 20.679}, "sites": [["K", "3a", 0, 0, 0], ["Ag", "6c", 0, 0, 0.1822], ["Cr", "3b", 0, 0, 0.5], ["Cl", "18f", 0.0137, 0.2966, 0.567]]}}, "structure": {"cell": {"a": 6.777, "c": 18.242}, "sites": [["K", "3a", 0, 0, 0], ["Ag", "3a", 0, 0, 0.1889], ["Ag", "3a", 0, 0, 0.7135], ["Cr", "3a", 0, 0, 0.5146], ["Cl", "9b", 0.0031, 0.2924, 0.4411], ["Cl", "9b", 0.0746, 0.7004, 0.259]], "relaxed_in": "r²SCAN+U+rVV10 (U = 1 eV on Cr)", "before_relaxation": {"source": "a calculated one from the Alexandria database", "space_group": "R3", "cell": {"a": 6.942, "c": 18.445}, "sites": [["K", "3a", 0, 0, 0], ["Ag", "3a", 0, 0, 0.2036], ["Ag", "3a", 0, 0, 0.7249], ["Cr", "3a", 0, 0, 0.5123], ["Cl", "9b", 0.0014, 0.2867, 0.4403], ["Cl", "9b", 0.0772, 0.6936, 0.2562]]}}, "notes_on_the_results": {"notes": ["A second start reached a lower form with another magnetic state, so the kind of order isn't decided.", "The lowest orders that were compared lie within 1 meV per magnetic atom of each other, so in this method the crystal would order only below about 10 K, if at all, unless other pairs of spins couple more strongly.", "Through its 6 Cl, Ag1 shares edges with 3 Cr, and corners with 6 Ag (Ag–Cl–Ag 117 to 141°). Through its 6 Cl, Ag2 shares a face with 1 Cr, and corners with 6 Ag (Ag–Cl–Ag 117 to 141°) and 3 Cr. Through its 6 Cl, Cr shares a face with 1 Ag, edges with 3 Ag, and corners with 3 Ag. That count leaves out K.", "Started from a learned potential's guess instead, DFT relaxes the crystal into another form, with space group R-3 and 26.15 Å³ per atom, which is 9 meV per atom lower, and which the energy above the hull doesn't count. That form is antiferromagnetic, with moments of up to 2.76 μB within atomic spheres.", "Neighbours in that form: K has 6 Cl at 3.09 Å [KCl₆ octahedron, angles 80 to 100°]. Ag has 6 Cl (3 at 2.65 and 3 at 2.86 Å) [AgCl₆ octahedron, angles 75 to 105°]. Cr has 6 Cl at 2.37 Å [CrCl₆ octahedron]. Cl has 1 Cr at 2.37 Å, 2 Ag at 2.65 and 2.86 Å and 1 K at 3.09 Å. The shortest K–Ag distance is 3.77 Å, Ag–Cr 3.83 Å and Ag–Ag 3.88 Å.", "The other values and the later notes are of the crystal, and not of that form.", "The magnetic order is undecided, since the lowest states are too close to rank with confidence.", "Occupations of the d shells' natural orbitals, out of 1 for each spin, with U = 1 eV on Cr: Cr, majority 0.98 × 3, 0.37 × 2 and minority 0.25 × 2, 0.08 × 3.", "The band gap is direct, at the zone-boundary point k = (0, 0.5, 1). Both edges of the gap belong to the majority spin. Here k is in the reciprocal axes of the conventional cell."]}, "run_times": {"relaxation_and_ground_state": ["The learned potential PET-OMat, first guess at the structure, which DFT may not use (10 atoms): 9 s on 4 vCPUs (Intel Xeon).", "r²SCAN+U+rVV10 single point, 10 runs: from 7 s (10 atoms, 25 k-points, light settings) to 25 s (10 atoms, 50 k-points, spin-polarised) on 4 vCPUs (Intel Xeon), summing to 2.6 min.", "r²SCAN+U+rVV10 single point, 10 runs (spin-polarised): from 12 s (10 atoms, 196 k-points) to 68 s (20 atoms, 100 k-points) on 16 vCPUs (Intel Xeon), summing to 4.0 min.", "r²SCAN+U+rVV10 relaxation, 4 runs (spin-polarised): from 12 s (10 atoms, 3×3×3 k-mesh, 5 steps) to 37 s (20 atoms, 18 k-points, 7 steps) on 16 vCPUs (Intel Xeon), summing to 83 s.", "r²SCAN+U+rVV10 single point with band energies, 2 runs (10 atoms, 200 k-points, spin-polarised): 12 s (bands at 15 k-points) and 25 s (bands at 40 k-points) on 16 vCPUs (Intel Xeon).", "Together these used 1.8 vCPU-hours."]}}